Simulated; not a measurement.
{"formula": "Ta14NbAl", "space_group": "Cmmm", "property": "optical response and colour of a metal", "method": {"name": "r²SCAN", "program": "dft", "known_error": "In our tests on 21 metals, its reflectance near 633 nm missed the measured one by 4 percentage points in the median, but by 19 to 28 in copper, TiN and AuAl₂, and in an earlier test by 38 in VN."}, "notes": ["The spectrum is that of independent particles, without local fields or spin–orbit coupling. The free electrons' damping isn't calculated, but taken as 0.1 eV. The transitions between bands are smeared by 0.1 eV, and their lifetimes, which would smooth peaks and dips, are left out.", "A reflectance is a flat surface's at normal incidence, and the colour is that of its mirror reflection in daylight. They and ε are means over polarisations. The film is free-standing and has that mean ε, and the sunlight is AM1.5G. The sphere is far smaller than the wavelength, and a value for a range is a mean over photon energy.", "The lowest plasmon is taken as the first energy at which ε₁ rises through zero with an ε₂ under 2, or under 5 if that zero is sharp. The strongest peak of energy loss can lie far higher. Over 8 eV ε₁ often grazes zero, so the plasmon can be many eV wide, and another zero could have counted. Its energy hasn't been tested against measurement."], "structure": {"cell": {"a": 6.561, "b": 9.358, "c": 9.318}, "sites": [["Ta", "2a", 0, 0, 0], ["Ta", "2b", 0.5, 0, 0], ["Ta", "4e", 0.25, 0.25, 0], ["Ta", "4f", 0.25, 0.25, 0.5], ["Ta", "8n", 0, 0.2462, 0.2494], ["Ta", "8o", 0.257, 0, 0.2519], ["Nb", "2c", 0.5, 0, 0.5], ["Al", "2d", 0, 0, 0.5]], "relaxed_in": "r²SCAN", "starting_structure": "a calculated one from the Alexandria database"}, "values": {"unscreened_plasma_energy_of_free_electrons_eV": 4.65, "least_unscreened_plasma_energy_over_polarisations_eV": 3.7, "polarisation_of_plasmon_and_onset": "along a", "lowest_plasmon_eV": 21.43, "interband_onset_eV": null, "reflectance_percent": {"450 nm": 44, "550 nm": 51, "633 nm": 62, "650 nm": 64}, "permittivity_at_633_nm": {"ε1": -7.9, "ε2": 15}, "interband_ε2": {"0.5 eV": 131, "0.75 eV": 60, "1 eV": 37, "1.25 eV": 28, "1.5 eV": 23, "2 eV": 14, "3 eV": 15, "5 eV": 14}, "plasmonic_quality_−ε1/ε2_at_633_nm": 0.54, "colour_CIELAB": {"L*": 77, "a*": 6, "b*": 8, "C*": 10}, "sunlight_absorbed_by_an_opaque_piece_percent": 34, "daylight_through_a_10_nm_film_percent": 32, "width_of_hyperbolic_range_eV": 0.0, "absorption_of_a_small_sphere_in_water_um2_per_um3": {"400 to 700 nm": 17, "700 to 1350 nm": 4.0}, "mean_interband_ε2_from_800_to_2500_nm": 48}, "ground_state": {"method": "r²SCAN", "program": "dft", "energy_above_hull_meV_per_atom": 39, "magnetic_order": "none"}, "notes_on_the_results": {"notes": ["The free electrons' plasma energy is 4.65 eV (5.8 along a, 4.2 along b and 3.7 along c). The plasmon is given for light polarised along a, where the crystal conducts best. That polarisation's ε₁ first rises through zero at 2.43 eV, but with an ε₂ of 13 that is too damped to count as a plasmon. The lowest zero that is sharp, or has little loss, is the plasmon at 21.43 eV.", "Up to 8 eV, the mean ε₂ of the transitions between bands has a local peak of 18 at 5.5 eV. For light polarised along a, the ε₂ of the transitions between bands is already over 1 at 0.3 eV, the lowest energy that is looked at, so no onset is given. A clear window, in which it stays under 1 just above the plasmon, is looked for only where the plasmon lies under 5 eV.", "At 633 nm, depending on the polarisation, it reflects 63% along a, 60% along b and 62% along c, a contrast of 2 points by the unrounded values.", "The absorption of a small sphere of it in water has no strong, clear peak between 0.5 and 5 eV, but rises to 34 μm² per μm³ by 5 eV. The sphere's plasmon needs ε₁ near −3.5 and a small ε₂.", "From 5.33 eV to 5.47 eV, ε₁ is negative for one polarisation and positive for another. But to count as hyperbolic it has to be larger in size than ε₂ in both, and no such range is 0.05 eV wide. Within that stretch it comes nearest at 5.40 eV, where ε is 1.1 + 16i along a, −1.4 + 18i along b and 1.2 + 17i along c."]}, "run_times": {"this_property": ["r²SCAN single point with independent-particle optics (16 atoms, 240 k-points, 120-point k-mesh for the optics, 262 bands, k·p interpolation between the k-points): 82 s on 16 vCPUs (AMD EPYC)."]}}